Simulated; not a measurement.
{"formula": "Cd2ZnSe2S", "space_group": "Cmc2_1", "property": "point defect", "of": {"defect": "N on S's site"}, "method": {"name": "r²SCAN+rVV10 supercell at one k-point, searched from several starting structures in PBEsol, corrected for its size, and set against HSE06's band edges", "program": "VASP 6.6.1, with our DFT code for the band edges and the permittivity, and pydefect 0.10.1 for the correction", "known_error": "Twenty-four acceptors' levels were 0.26 eV from measured ones on average, and mostly too deep, and localised holes were up to 0.8 eV too deep; formation energies were 0.5 eV off for Schottky and Frenkel pairs, nearly all in halides, and a like calculation of neutral oxygen vacancies was 0.8 eV off."}, "notes": ["Charges from +1 to −1 were calculated, in a supercell of 48 atoms whose images lie 9.8 Å apart. There, at one mean-value k-point, away from Γ, VASP relaxed nine defect structures with PBEsol, and then, with r²SCAN+rVV10, the best at each charge that the defect held. A relaxation stops, often at its first step in the second functional, once it is predicted to gain under 4 meV more in the first or 8 meV in the second, and that gain is counted. One that runs out of steps may have up to 50 meV left. The size correction (after Kumagai and Oba) uses a static permittivity of 9.2 to 9.8 by axis.", "N₂ is taken as no richer than at 1000 K and 1 bar, and all else is at 0 K.", "Only the nearest neighbours are listed, so longer bonds may be left out.", "The remaining notes are on the crystal's structure and ground state.", "The gap in r²SCAN+rVV10 is typically 20 to 30% too narrow, by our tests."], "caution": "Some of these results are doubtful; see the notes after them.", "values": {"host_band_gap_eV": 2.03, "stable_charges": [0, -1], "further_charges_may_be_stable": true, "transition_levels": [{"charges": "0/-1", "above_valence_band_eV": 0.28, "below_conduction_band_eV": 1.74}], "formation_energy_with_fermi_level_at_valence_band_top_eV": {"0": 2.92, "-1": 3.21}, "formation_energy_with_fermi_level_in_mid_gap_eV": 2.2, "growth_for_these_energies": {"favours_the_defect": "most", "chemical_potentials_from_elements_at_0_K_eV": {"N": -1.03, "S": -1.74}, "in_equilibrium_with": ["the phases into which the crystal would decompose, in its place", "elemental Cd", "N₂ gas at 1000 K and 1 bar", "solid CdSe from the Materials Project", "solid ZnS from the Materials Project", "solid ZnSe from the Materials Project"]}, "unpaired_electrons": {"0": 1, "-1": 0}}, "structure": {"cell": {"a": 12.505, "b": 7.166, "c": 6.708}, "sites": [["Cd", "8b", 0.1588, 0.1754, 0], ["Zn", "4a", 0, 0.3515, 0.4833], ["Se", "8b", 0.1557, 0.1793, 0.6059], ["S", "4a", 0, 0.3563, 0.1348]], "relaxed_in": "r²SCAN+rVV10", "starting_structure": "a calculated one from the Alexandria database"}, "ground_state": {"method": "r²SCAN+rVV10", "program": "our DFT code", "energy_above_hull_meV_per_atom": 22, "magnetic_order": "none"}, "notes_on_the_results": {"notes": ["Aligned by the mean electrostatic potential, HSE06's valence-band top lies 0.32 eV below r²SCAN+rVV10's, and its conduction-band bottom 0.24 eV above r²SCAN+rVV10's, whose gap is 1.47 eV with the supercell's settings. Unless it is said below, a deep level stays put while those edges move, so its depth changes by that edge's shift.", "At the level (0/−1) the hole is localised on a single N (one with 2 Cd and 2 Zn neighbours), though it is at the point of spreading. Its energy is taken from the orbital that it empties, in the distorted cell with that orbital filled, since r²SCAN would spread it out, and moves with the valence-band top from r²SCAN to HSE06. In our tests holes that spread this far over their neighbours came out 0.2 to 0.3 eV too deep in a cell of the usual size. So this acceptor may really be shallow. It isn't known whether the defect can turn positive, since no starting structure put a second hole into the first one's distortion.", "At a charge of −1, it has 2 Zn at 1.94 Å and 2 Cd at 2.19 Å, where S had 2 Zn at 2.33 Å and 2 Cd at 2.54 Å. At a charge of 0 the defect has the localised hole. 38% of its orbital is on one N, with 6% on one Se nearby. The N's 2 bonds to Zn, of 1.94 Å, lengthen by 0.05 Å, and its 2 bonds to Cd, of 2.19 Å, lengthen by between 0.08 and 0.21 Å.", "These energies put the crystal 22 meV per atom above its competing phases of other formulas, which is within the functional's error, so it is taken as level with them, which narrows the chemical potentials' range or fixes them.", "The following capture's numbers are only for information, and aren't settled, since the carrier is loosely trapped, and in GaN such a one's emission came out 0.8 eV too low. At a charge of 0 the defect can capture an electron from the conduction-band bottom, which frees 1.74 eV. The atoms then move, by 3.2 amu^½ Å in mass-weighted distance, and give 0.49 eV to phonons, so the emission peaks at 1.25 eV. Of that relaxation, 0.11 eV is the correction for the cell's size, mostly for the ions' polarisation beyond it. The motion and its forces are only those within the cell. By the forces that set off that motion, the phonons' mean energy is 27 meV, and so the Huang–Rhys factor is 18. That makes the band 0.27 eV wide at half its height in the cold, and 0.39 eV at 300 K. The two states' parabolas cross 0.80 eV up, which is the classical barrier to capture without light. Any error in HSE06's gap passes into these energies."]}, "run_times": {"this_property": ["Our DFT code, r²SCAN single point, 2 runs (12 atoms): 9 s (36 k-points) and 20 s (128 k-points) on 4 vCPUs (AMD EPYC).", "Our DFT code, r²SCAN single point with band energies, 3 runs (12 atoms, 36 k-points): from 10 s (bands at 4 k-points) to 27 s (bands at 57 k-points) on 4 vCPUs (AMD EPYC), summing to 47 s.", "Our DFT code, HSE06 single point (12 atoms, 36 k-points): 69 s on 16 vCPUs (AMD EPYC).", "Our DFT code, r²SCAN single point with band energies (12 atoms, 64 k-points, bands at 4 k-points): 20 s on 4 vCPUs (AMD EPYC).", "Our DFT code, r²SCAN DFPT Γ-point phonons, permittivity and Born charges with their ground state (12 atoms, 72 k-points, 6×6×6 k-mesh for the density and further k-points of its own for the field's response): 2.7 min on 16 vCPUs (AMD EPYC).", "pydefect, finite-size charge corrections, 12 runs: 2 to 3 s each on 4 vCPUs, summing to 27 s.", "Its runs, timed or not, include those on the perfect crystal, and any on an element, but not those behind its hull of competing phases."]}}